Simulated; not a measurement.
{"formula": "CrB2O6", "space_group": "Ibam", "property": "phonon spectrum", "method": {"name": "harmonic phonons by finite displacements in r²SCAN", "program": "Our DFT code for the forces and phonopy 4.13 for the interpolation, with our own scripts for the force constants and sums", "known_error": "In our tests of r²SCAN, 11 of 136 crystals with a measured structure had an imaginary mode, and in 7 crystals whose lowest mode was at 20i to 73i cm⁻¹, VASP's lay within 9 cm⁻¹ of it."}, "notes": ["The force constants are from frozen waves at 5 distinct wavevectors, on a superlattice that is at least 8 Å across.", "The LO–TO splitting is from Born charges and ε∞ found by perturbation theory in our DFT code with r²SCAN.", "The optical frequencies at Γ are without the shift of the longitudinal modes.", "The zone's boundary is listed only where a wave doubles the cell.", "The dispersion's lines are in the reciprocal axes of the conventional cell, and run from Γ up to the wave that doubles the primitive cell. A point with * is interpolated, which is least sure for the lowest branches, and can make a real mode imaginary. At ζ = 0 the longitudinal modes have their shift for that direction. On a superlattice under 10 Å across, a low mode with * can be off by half or more, as one was in our test of HfVGe. A mode with * that lies below the lowest calculated one may be the interpolation's own error.", "A negative frequency is an imaginary one.", "Wavevectors q are in the reciprocal axes of the conventional cell.", "The remaining notes are on the crystal's structure and ground state.", "The gap in r²SCAN is typically 20 to 30% too narrow, by our tests."], "caution": "Some of these results are doubtful; see the notes after them.", "values": {"has_imaginary_modes": true, "most_imaginary_frequency_cm-1": -51, "most_imaginary_at": "q = (0, 0, 1)", "highest_frequency_cm-1": 1353, "optical_frequencies_at_gamma_cm-1": [-21, 26, 102, 123, 159, 172, 197, 229, 263, 275, 300, 304, 306, 308, 318, 339, 373, 383, 386, 416, 418, 419, 480, 483, 484, 496, 505, 512, 516, 559, 613, 630, 651, 661, 711, 864, 875, 893, 897, 900, 903, 918, 929, 939, 996, 1151, 1152, 1204, 1213, 1216, 1217], "highest_longitudinal_frequency_at_gamma_cm-1": 1353, "frequencies_at_zone_boundary_cm-1": {"q = (0, 0, 1)": [-51, 77, 86, 111, 141, 163, 171, 173, 194, 196, 196, 211, 269, 274, 280, 311, 322, 344, 345, 350, 354, 359, 379, 417, 439, 442, 456, 482, 485, 519, 528, 550, 568, 611, 620, 650, 789, 790, 871, 876, 892, 901, 904, 914, 925, 933, 1002, 1017, 1158, 1165, 1194, 1216, 1217, 1276], "q = (1/2, 1/2, 0)": [46, 59, 65, 86, 121, 147, 173, 209, 222, 233, 249, 253, 254, 314, 319, 328, 331, 349, 363, 379, 385, 391, 410, 418, 432, 446, 460, 472, 478, 480, 499, 512, 551, 594, 609, 617, 634, 714, 841, 860, 886, 894, 896, 924, 927, 932, 1012, 1033, 1041, 1064, 1286, 1294, 1295, 1331], "q = (0, 1/2, 1/2)": [51, 51, 96, 96, 114, 114, 164, 164, 188, 188, 211, 211, 256, 256, 297, 297, 347, 347, 372, 372, 388, 388, 418, 418, 451, 451, 474, 474, 521, 521, 556, 556, 577, 577, 617, 617, 769, 769, 868, 868, 903, 903, 910, 910, 928, 928, 998, 998, 1157, 1157, 1217, 1217, 1225, 1225], "q = (1/2, 0, 1/2)": [81, 81, 108, 108, 148, 148, 165, 165, 203, 203, 249, 249, 285, 285, 339, 339, 361, 361, 368, 368, 397, 397, 430, 430, 443, 443, 471, 471, 494, 494, 524, 524, 559, 559, 606, 606, 645, 645, 862, 862, 888, 888, 914, 914, 920, 920, 1025, 1025, 1053, 1053, 1290, 1290, 1310, 1310]}, "dispersion_cm-1": {"(ζ, 0, 0)": {"ζ = 0": [-21, 0, 0, 0, 26, 102, 123, 159, 172, 197, 229, 263, 275, 300, 304, 306, 308, 318, 339, 373, 383, 386, 416, 418, 419, 480, 483, 484, 496, 505, 512, 516, 559, 618, 630, 651, 661, 711, 865, 875, 893, 897, 900, 903, 918, 929, 939, 1015, 1151, 1152, 1204, 1213, 1217, 1353], "ζ = 1/2*": [-48, 43, 62, 100, 130, 131, 156, 217, 226, 231, 249, 251, 276, 303, 321, 338, 338, 350, 352, 369, 372, 385, 392, 431, 433, 450, 466, 470, 478, 480, 499, 510, 550, 598, 604, 614, 639, 720, 847, 859, 879, 897, 897, 924, 926, 930, 1014, 1032, 1034, 1070, 1278, 1303, 1305, 1322], "ζ = 1": [-51, 77, 86, 111, 141, 163, 171, 173, 194, 196, 196, 211, 269, 274, 280, 311, 322, 344, 345, 350, 354, 359, 379, 417, 439, 442, 456, 482, 485, 519, 528, 550, 568, 611, 620, 650, 789, 790, 871, 876, 892, 901, 904, 914, 925, 933, 1002, 1017, 1158, 1165, 1194, 1216, 1217, 1276]}, "(0, ζ, 0)": {"ζ = 0": [-21, 0, 0, 0, 26, 102, 123, 159, 172, 197, 229, 263, 275, 299, 304, 308, 310, 318, 339, 373, 383, 386, 418, 419, 420, 483, 484, 488, 496, 505, 512, 516, 559, 613, 630, 661, 711, 785, 864, 875, 897, 900, 903, 918, 929, 939, 994, 996, 1152, 1155, 1213, 1216, 1217, 1274], "ζ = 5/12*": [-58, 47, 68, 91, 96, 114, 148, 158, 176, 178, 212, 264, 264, 276, 298, 304, 307, 321, 338, 364, 374, 393, 403, 419, 436, 459, 460, 484, 485, 516, 521, 539, 559, 613, 624, 658, 747, 787, 866, 873, 900, 903, 910, 914, 929, 937, 996, 997, 1156, 1157, 1207, 1217, 1218, 1275], "ζ = 1/2*": [-58, 59, 70, 96, 111, 121, 158, 162, 173, 180, 206, 253, 265, 277, 294, 306, 311, 321, 336, 362, 371, 394, 397, 419, 440, 453, 454, 484, 485, 517, 523, 545, 558, 614, 621, 656, 756, 787, 867, 873, 900, 903, 912, 913, 928, 936, 997, 999, 1156, 1159, 1205, 1217, 1218, 1276], "ζ = 1": [-51, 77, 86, 111, 141, 163, 171, 173, 194, 196, 196, 211, 269, 274, 280, 311, 322, 344, 345, 350, 354, 359, 379, 417, 439, 442, 456, 482, 485, 519, 528, 550, 568, 611, 620, 650, 789, 790, 871, 876, 892, 901, 904, 914, 925, 933, 1002, 1017, 1158, 1165, 1194, 1216, 1217, 1276]}, "(0, 0, ζ)": {"ζ = 0": [-21, 0, 0, 0, 26, 102, 127, 159, 172, 197, 229, 263, 275, 299, 304, 306, 318, 335, 339, 383, 386, 416, 418, 419, 471, 480, 484, 496, 505, 512, 516, 559, 613, 630, 651, 661, 711, 786, 864, 875, 893, 897, 900, 903, 918, 939, 989, 996, 1151, 1152, 1204, 1213, 1216, 1217], "ζ = 1/2*": [42, 78, 85, 96, 115, 142, 148, 151, 174, 203, 208, 219, 238, 244, 292, 322, 330, 369, 370, 372, 388, 394, 408, 436, 441, 449, 481, 485, 516, 523, 548, 549, 566, 613, 624, 654, 757, 776, 862, 874, 885, 902, 914, 918, 920, 920, 996, 1006, 1156, 1158, 1196, 1216, 1217, 1236], "ζ = 1": [-51, 77, 86, 111, 141, 163, 171, 173, 194, 196, 196, 211, 269, 274, 280, 311, 322, 344, 345, 350, 354, 359, 379, 417, 439, 442, 456, 482, 485, 519, 528, 550, 568, 611, 620, 650, 789, 790, 871, 876, 892, 901, 904, 914, 925, 933, 1002, 1017, 1158, 1165, 1194, 1216, 1217, 1276]}}, "density_of_states": {"bin_width_cm-1": 100, "percent_of_modes": [5, 10, 10, 15, 13, 8, 6, 2, 7, 10, 3, 2, 6, 1], "percent_imaginary": 0.5}, "mean_frequency_cm-1": null, "zero_point_energy_meV_per_atom": null, "vibrational_entropy_J_per_K_mol_atoms": null, "isochoric_heat_capacity_J_per_K_mol_atoms": null}, "structure": {"cell": {"a": 4.385, "b": 10.052, "c": 8.653}, "sites": [["Cr", "4a", 0, 0, 0.25], ["B", "8j", 0.1337, 0.1857, 0], ["O", "8j", 0.1833, 0.7979, 0], ["O", "16k", 0.2172, 0.0936, 0.139]], "relaxed_in": "r²SCAN", "starting_structure": "a calculated one from the Alexandria database"}, "ground_state": {"method": "r²SCAN", "program": "our DFT code", "energy_above_hull_meV_per_atom": 86, "magnetic_order": "none"}, "notes_on_the_results": {"notes": ["There are imaginary modes at 2 of the 5 wavevectors that were calculated. The lowest calculated mode is 51i cm⁻¹ at the zone-boundary point q = (0, 0, 1). It has 97% of its kinetic energy on O. O moves furthest. So the crystal would distort at 0 K, unless zero-point motion prevents it. Heat can make such a structure stable, which harmonic phonons can't show.", "The sums over the modes don't count as values, since they need every mode to be real. With every imaginary mode, which is 0.5% of all, taken as a real one of the same size, the sums over the zone give a mean frequency of 558 cm⁻¹, a zero-point energy of 103.8 meV per atom, and at 298 K an entropy of 13.9 and a heat capacity of 14.8 J/(K·mol of atoms). The lowest gap in the spectrum runs from 790 to 841 cm⁻¹."]}, "run_times": {"this_property": ["Our DFT code, r²SCAN single point, 69 runs: from 8 s (18 atoms, 128 k-points) to 26 s (36 atoms, 64 k-points) on 16 vCPUs, summing to 18 min.", "Our DFT code, r²SCAN DFPT permittivity and Born charges with their ground state (18 atoms, 80 k-points, further k-points of its own for the field's response): 16 s on 16 vCPUs (AMD EPYC).", "phonopy, phonon spectrum and thermal properties from given force constants (18 atoms): 6 s on 4 vCPUs (AMD EPYC).", "phonopy, phonon density of states from given force constants (18 atoms): 3 s on 4 vCPUs (AMD EPYC).", "phonopy, phonon dispersion from given force constants (18 atoms): 1 s on 4 vCPUs (AMD EPYC).", "Together these used 4.8 vCPU-hours."]}}